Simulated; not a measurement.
{"formula": "Mg2CoSn2", "space_group": "C2/c", "property": "orbital make-up of the electronic states", "method": {"name": "r²SCAN, with Löwdin's projections of the states", "program": "our DFT code", "known_error": "In our tests on 61 crystals, our DFT code and VASP agreed within 0.05 eV on a centre and 1 point on a share nine times in ten, but another choice of orbitals often changes a share by 10 to 60% of itself, and typically moves a centre by 0.1 eV, or by 0.3 for an early metal's d and 0.7 for a metal's p."}, "notes": ["Our DFT code projects the states on free atoms' orbitals, made orthogonal by Löwdin's method, and our own script averages over energy, so counts and shares are approximate.", "A shell's centre is the mean energy of the middle 80% of its filled states, over all its element's atoms, and its marks are the means around their 10% and 90% points. Its count includes its share of the bonds, so a formally empty shell has one too.", "Energies are from the Fermi level, and states are counted down to −12 eV, or −17 for Sn 5s and Sn 5p. A shell may have gaps between its marks, so its centre is a mean and needn't be a level. Weight in a distant band can pull a mark far out, and the centre too.", "Densities of states are of both spins, and are converged to about 5%, except beside narrow peaks and in dips. Those at the Fermi level are averaged over about 0.1 eV, so beside a steep edge they take in its tail.", "The rest of the states lies in shells that aren't named, such as most elements' outer s, or in no orbital, as between the atoms. Most metals' empty p shells aren't projected on, so their neighbours' counts and shares take in part of that weight.", "These states are calculated without spin–orbit coupling, which would split Sn 5p.", "The remaining notes are on the crystal's structure and ground state.", "r²SCAN puts the magnetic metals Cr, Fe and Co too low in energy beside many of their compounds, so one that has been made can seem unstable, most of all where that element is among its competing phases. r²SCAN puts grey tin, the reference for Sn, about 0.1 eV per atom too far below white tin, the metal (against the real difference in Mehl et al., arXiv:2010.07168). So a metal's formation energy can be about 0.1 eV too high for each Sn atom, as our fit to measured intermetallics also finds, with a wide scatter. That changes its energy above the hull only where elemental Sn is a competing phase.", "r²SCAN can give a metal moments that are too large, or that the real one lacks, and can choose the wrong order."], "structure": {"cell": {"a": 6.078, "b": 6.139, "c": 11.818, "beta": 99.2}, "sites": [["Mg", "8f", 0.2119, 0.0661, 0.1026], ["Co", "4e", 0, 0.3189, 0.25], ["Sn", "8f", 0.2311, 0.4448, 0.6409]], "relaxed_in": "r²SCAN", "starting_structure": "a calculated one from the Alexandria database"}, "values": {"filled_shells": {"Co 3d": {"electrons_per_atom": 8.1, "centre_eV": -1.78, "lower_mark_eV": -3.1, "upper_mark_eV": -0.6}, "Sn 5s": {"electrons_per_atom": 1.7, "centre_eV": -7.45, "lower_mark_eV": -9.1, "upper_mark_eV": -3.5}, "Sn 5p": {"electrons_per_atom": 3.4, "centre_eV": -2.6, "lower_mark_eV": -4.9, "upper_mark_eV": -0.6}}, "states_at_the_fermi_level_per_eV_per_atom": 0.51, "mean_states_per_eV_per_atom_in_ranges_from_the_fermi_level": {"−1.5 to 0 eV": 0.8, "−0.3 to 0 eV": 0.58, "0 to 0.3 eV": 0.58, "0 to 1.5 eV": 0.46}, "shares_at_the_fermi_level_percent": {"Co 3d": 43, "Sn 5p": 39, "Sn 5s": 3, "the rest": 15}, "states_at_the_fermi_level_per_eV_per_atom_of_its_element": {"Co 3d": 1.08, "Sn 5s": 0.036, "Sn 5p": 0.5}}, "ground_state": {"method": "r²SCAN", "program": "our DFT code", "energy_above_hull_meV_per_atom": 149, "magnetic_order": "antiferromagnetic"}, "notes_on_the_results": {"notes": ["Within 1.5 eV of the Fermi level the density of states, per eV and atom and averaged over about 0.1 eV, is highest (1.18) at −1.30 eV. It stays above half of that from −2.93 to −0.53 eV, which reaches beyond those 1.5 eV. Within 1.5 eV of the Fermi level it is lowest (0.30) at +1.45 eV.", "The remaining notes are on the crystal's structure and ground state.", "The crystal's relaxation began in space group I4_1/amd with 10 atoms in the primitive cell, and didn't keep that symmetry."]}, "run_times": {"this_property": ["Our DFT code, r²SCAN single point with density of states (20 atoms, 108 k-points, 726-point k-mesh for the density of states, spin-polarised): 5.3 min on 16 vCPUs (Intel Xeon)."]}}